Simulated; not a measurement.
{"formula": "CsRbGd2O4", "space_group": "P-6m2", "property": "a calculation that gave no result", "of": {"calculation": "magnetocrystalline anisotropy", "settings": {"functional": "r2SCAN", "self-consistent": true}}, "method": {"name": "magnetocrystalline anisotropy, for the crystal as relaxed in r²SCAN", "program": "dft"}, "notes": ["The remaining notes are on the crystal's structure and ground state.", "The gap in r²SCAN is typically 20 to 30% too narrow, by our tests.", "r²SCAN can choose the wrong magnetic order, or give one to a crystal that really has none."], "structure": {"cell": {"a": 3.565, "c": 13.366}, "sites": [["Cs", "1a", 0, 0, 0], ["Rb", "1d", "1/3", "2/3", 0.5], ["Gd", "2i", "2/3", "1/3", 0.2569], ["O", "2g", 0, 0, 0.3433], ["O", "2h", "1/3", "2/3", 0.1709]], "relaxed_in": "r²SCAN", "starting_structure": "a calculated one from the Open Quantum Materials Database"}, "ground_state": {"method": "r²SCAN", "program": "dft", "energy_above_hull_meV_per_atom": 1, "magnetic_order": "antiferromagnetic"}, "notes_on_the_results": {"notes": ["The anisotropy is not settled, since the spins' response to spin–orbit coupling comes out unstable. An unstable response may be the method's fault, or the calculated collinear order may be no minimum."]}, "run_times": {"this_calculation": ["r²SCAN single point with force-theorem magnetic anisotropy, stopped by an error, 3 runs (16 atoms, 48 k-points, spin-polarised): 99 s to 1.8 min each on 16 vCPUs (Intel Xeon), summing to 5.3 min."]}}